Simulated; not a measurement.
{"formula": "Na2Cu(CO3)(PO4)", "space_group": "P2_1/m", "property": "band gap", "method": {"name": "HSE06, without phonons or spin–orbit coupling", "program": "dft", "known_error": "In our tests on nine magnetic oxides of copper, HSE06's gap was always wider than the measured one, by 1.4 eV on average."}, "notes": ["Whether the gap is direct is judged in the zone of the magnetic cell, which is twice as large as the crystal's primitive cell and folds its bands.", "The remaining notes are on the crystal's structure and ground state.", "r²SCAN can choose the wrong magnetic order, or give one to a crystal that really has none."], "values": {"band_gap_eV": 2.3, "gap_type": "indirect, but nearly direct", "least_direct_gap_eV": 2.32}, "structure": {"cell": {"a": 5.103, "b": 6.376, "c": 8.891, "beta": 91.3}, "sites": [["Na", "4f", 0.2398, 0.0111, 0.2586], ["Cu", "2e", 0.2134, 0.25, 0.8544], ["C", "2e", 0.2737, 0.25, 0.5806], ["P", "2e", 0.7112, 0.25, 0.0748], ["O", "2e", 0.0455, 0.25, 0.6408], ["O", "2e", 0.3088, 0.25, 0.4431], ["O", "2e", 0.408, 0.25, 0.0516], ["O", "2e", 0.465, 0.25, 0.6799], ["O", "2e", 0.839, 0.25, 0.9205], ["O", "4f", 0.2032, 0.5586, 0.8305]], "relaxed_in": "r²SCAN", "starting_structure": "a calculated one from the Materials Project"}, "ground_state": {"method": "r²SCAN", "program": "dft", "energy_above_hull_meV_per_atom": 7, "band_gap_eV": 1.25, "magnetic_order": "antiferromagnetic"}, "run_times": {"this_property": ["HSE06 single point with band energies (48 atoms, 16 k-points, bands at 7 k-points, spin-polarised): 2.2 min on 32 vCPUs (Intel Xeon)."]}}